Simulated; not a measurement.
{"formula": "Y(SeO3)F", "space_group": "P2_1/m", "property": "pair of antisites", "of": {"defect": "F and O on each other's sites", "charge": 0}, "method": {"name": "r²SCAN supercell, relaxed in a fixed cell", "program": "dft", "known_error": "It wasn't checked against measurement; in our tests larger cells changed it by up to 0.52 eV, and may change it by more where the two atoms aren't neighbours or leave their sites."}, "notes": ["Two nearby atoms of unlike elements, from among F and O, were exchanged in a supercell of 72 atoms that repeats every 10.8 Å, and all atoms were relaxed in the fixed cell.", "Only the neutral defect was calculated, though in a crystal with a gap a charged one may cost less.", "An element's sites are numbered in the order in which the structure lists them.", "The remaining notes are on the crystal's structure and ground state.", "A real form can lie above another if it is made at high pressure or temperature. DFT can also misrank two forms, as r²SCAN puts rutile above anatase, and hcp Co above bcc.", "The gap in r²SCAN is typically 20 to 30% too narrow, by our tests."], "caution": "The crystal's structure or ground state is in some doubt; see the notes after the results.", "structure": {"cell": {"a": 4.387, "b": 7.013, "c": 6.562, "beta": 95.62}, "sites": [["Y", "2e", 0.0397, 0.25, 0.1326], ["Se", "2e", 0.8175, 0.25, 0.6486], ["O", "2e", 0.0777, 0.25, 0.4796], ["O", "4f", 0.0564, 0.574, 0.1806], ["F", "2e", 0.5392, 0.25, 0.1412]], "relaxed_in": "r²SCAN", "starting_structure": "a calculated one from the Materials Project"}, "values": {"energy_to_exchange_two_nearby_atoms_eV": 2.32}, "ground_state": {"method": "r²SCAN", "program": "dft", "energy_above_hull_meV_per_atom": 11, "magnetic_order": "none"}, "notes_on_the_results": {"notes": ["The cheapest pair is F–O1 (3.08 Å), whose exchange takes 2.32 eV.", "The mean distance to the atoms that were nearest to each site goes from 2.19 to 2.07 Å with O on F's site (2 Y) and from 1.67 to 1.85 Å with F on O1's site (1 Se). The distances that shorten by 0.4 Å or more, to under 3.6 Å, are 1 O–Se from 3.33 to 2.92 Å and 1 O–Se from 3.43 to 2.97 Å.", "The crystal's gap in r²SCAN is 4.46 eV, and the swap leaves 2.0 electrons in it, about 0.4 eV above the valence band, and 2.0 empty states in it, about 3.4 eV above the valence band. Further filled levels lie up to about 0.2 eV above the valence band.", "A learned potential (PET-OMat) finds the crystal itself ready to distort, which may be its own error, so DFT started from the undistorted crystal. Other minima weren't looked for, and one may be lower. Also relaxed: F–O1 (3.15 Å), 0.07 eV higher; F–O2 (3.42 Å), 0.20 eV higher; F–O2 (3.20 Å), 0.21 eV higher; F–O2 (3.13 Å), 0.22 eV higher. The relaxation kept any symmetry that the pair has, which may be all that stops its atoms from going back.", "The remaining notes are on the crystal's structure and ground state.", "Another structure of this formula, one from the Materials Project in space group P2_1/c, lies 7 meV per atom below the crystal."]}, "run_times": {"this_property": ["The learned potential PET-OMat, relaxations of a supercell with an antisite pair (72 atoms, 5 defect positions): 70 s on 16 vCPUs (AMD EPYC).", "r²SCAN relaxation in a fixed cell, 6 runs (72 atoms, 9 k-points): from 40 s to 60 s (both of those: 9 steps) on 16 vCPUs (AMD EPYC), summing to 5.1 min.", "r²SCAN single point, 12 runs (72 atoms): from 21 s (16 k-points) to 45 s (9 k-points, spin-polarised) on 16 vCPUs (AMD EPYC), summing to 7.2 min.", "r²SCAN single point, 2 runs (12 atoms): 8 s (54 k-points) and 11 s (96 k-points) on 4 vCPUs (AMD EPYC).", "Together these used 3.6 vCPU-hours.", "Its runs, timed or not, include those on the perfect crystal."]}}